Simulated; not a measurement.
{"formula": "Cu3CoS4", "space_group": "I-42m", "property": "magnetic ground state among collinear orders", "method": {"name": "r²SCAN", "program": "dft", "known_error": "On metals of V to Ni other than oxides and halides in our tests, it told rightly whether a magnet has a net moment or is an antiferromagnet in 82 of 96, made strong magnets' net moments 14% too large on average, and gave moments to 13 of 22 that have no magnetic order. Its competing phases and elements may have used any of our builds. Put on one zero, their energies agreed within 0.13 meV per atom in nine of ten, but about one magnetic run in fifty ended in another state."}, "notes": ["The moments are spins alone, and a site's is that within a sphere whose radius is about 0.4 of its atom's shortest bond.", "A label such as Cu1 counts that element's sites, in the structure's order.", "The polarisation is averaged over about 0.1 eV.", "Moments that are too large can reverse the polarisation's sign, as they do in iron.", "In our tests r²SCAN made most magnetic metals' net moments too large, a few by over half. A weak moment can be several times too large, and even a large one may not be real.", "Without a U, r²SCAN can turn an insulating sulfide or selenide with moments into a metal, as r²SCAN did GaV₄S₈ in our tests, though most such metals had no gap in HSE06 either."], "caution": "Some of these results are doubtful; see the notes after them.", "structure": {"cell": {"a": 5.16, "c": 10.301}, "sites": [["Cu", "2a", 0, 0, 0], ["Cu", "4d", 0, 0.5, 0.25], ["Co", "2b", 0, 0, 0.5], ["S", "8i", 0.2442, 0.2442, 0.3776]], "relaxed_in": "r²SCAN", "starting_structure": "a calculated one from the Alexandria database"}, "values": {"magnetic_order": "ferromagnetic", "kind_of_order_is_decided_in_this_method": true, "net_moment_μB_per_formula_unit": 1.59, "magnetisation_T": 0.13, "site_moments_μB": {"Cu1": -0.11, "Cu2": -0.1, "Co": 1.85}, "spin_polarisation_at_fermi_level_percent": 11, "list_of_orders": [{"order": "parallel spins", "energy_meV_per_magnetic_atom": 0}, {"order": "spins opposed in none of the Co–Co pairs at 5.16 Å and half at 6.31 Å", "energy_meV_per_magnetic_atom": 16.2}, {"order": "spins opposed in none of the Co–Co pairs at 5.16 Å and all at 6.31 Å", "energy_meV_per_magnetic_atom": 21}, {"order": "spins opposed in all of the Co–Co pairs at 5.16 Å and half at 6.31 Å", "energy_meV_per_magnetic_atom": 21}]}, "ground_state": {"method": "r²SCAN", "program": "dft", "energy_above_hull_meV_per_atom": 37}, "notes_on_the_results": {"notes": ["By their coarse meshes of k-points, the list's energies can be several meV off.", "This is the lowest state found from eight collinear starts. The list's distances and energies, per Co, are from rougher runs with fewer k-points, on the structure relaxed from parallel spins. With the two compared states relaxed and with the full k-points, the best other state (spins opposed in all of the pairs at 5.16 Å and half at 6.31 Å) lies 23 meV per Co higher. The list leaves out further states, from +29 up."]}}